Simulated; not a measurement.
{"formula": "Sr3CaIrO6", "space_group": "R-3c", "property": "lattice thermal conductivity", "of": {"temperature_K": 600}, "method": {"name": "the phonons' Boltzmann equation with three-phonon, four-phonon and isotope scattering but none by spins, and wave-like tunnelling between branches, on forces from r²SCAN", "program": "The DFT code, phono3py 4.13 and FourPhonon 1.3, with our own scripts for the force constants", "known_error": "Our test against measurement left out runs that failed such a check."}, "notes": ["The crystal is taken as perfectly ordered, and any mixing of its elements on one kind of site, as in a solid solution, would usually lower the conductivity, and greatly if their masses differ widely.", "Wavevectors q are in the reciprocal axes of the conventional cell.", "The values leave out spin–orbit coupling.", "The remaining notes are on the crystal's structure and ground state.", "The magnetic orders were compared without spin–orbit coupling, which is strong on Ir, and can change which is lowest.", "r²SCAN can choose the wrong magnetic order, or give one to a crystal that really has none."], "caution": "Some of these results are doubtful; see the notes after them.", "values": {"conductivity_W_per_m_K": null}, "structure": {"cell": {"a": 9.743, "c": 11.459}, "sites": [["Sr", "18e", 0.3639, 0, 0.25], ["Ca", "6a", 0, 0, 0.25], ["Ir", "6b", 0, 0, 0], ["O", "36f", 0.0239, 0.1798, 0.3946]], "relaxed_in": "r²SCAN", "starting_structure": "a calculated one from the Materials Project"}, "ground_state": {"method": "r²SCAN", "program": "dft", "energy_above_hull_meV_per_atom": 0, "magnetic_order": "ferromagnetic"}, "notes_on_the_results": {"notes": ["The conductivity isn't settled, since the fitted force constants miss the cubic forces by 36.3%, where the limit is 25%. That is a failure of the fit, which in a magnet or a metal can come of the electrons changing their state as the atoms move.", "The solution itself came to 2.28 W/(m K), as a mean over directions. That and the figures below may be far off, and count as no values. The force constants were fitted to the forces in 64 randomly displaced supercells, without the long-range forces of Born charges, for which the crystal's gap in r²SCAN is too narrow.", "By direction, the solution came to 2.04 W/(m K) in the plane of a and b, and 2.77 along c.", "The forces are those of the ferromagnetic state that was calculated, at 0 K. Its spins then have less symmetry than the crystal, so the fit averages the force constants over their domains, and misses the harmonic forces by 8.6%. Heat that the spins carry is left out, and so is their scattering of phonons. That scattering would lower the lattice's part, above all where the spins are disordered. In our test at 300 K, MnF₂, MnO and MnTe, and NiO and Fe₂O₃ with a U, came out at 0.7 to 1.4 times their measured conductivities, but Cr₂O₃ at 3.4 times.", "The heat capacity is 2.77 MJ/(m³ K). In displacements as large as classical thermal motion's, the cubic forces are 22% of the harmonic ones. The strongest bonds set that figure, which says little of a loosely held atom. Over all the modes, most of which carry little heat, the phonons' widths are on average 5.1% of their frequencies. Four-phonon collisions make 6% of the scattering of those that carry the heat.", "Half of the heat is carried by phonons below 70 cm⁻¹, and nine tenths below 214, in a spectrum that reaches 608. Half is carried by free paths of over 7.5 nm, in modes that hold 1.3% of the heat capacity. Half is carried by phonons that are faster than 2.7 km/s, and half by those that live longer than 2.5 ps. These medians follow whichever modes still carry the heat, so more scattering can raise them.", "By frequency, in steps of 50 cm⁻¹ from zero, the shares of the heat are 31, 40, 14, 3, 2, 2, 1 and 1%, with 5% above 400. By branch, counted from the lowest at each wavevector, the first 6 carry 17, 22, 25, 6, 5 and 1%, and the other 60 together 24%.", "These are the 8 modes with the largest shares of the heat on this mesh of 375 wavevectors, each with its number of equivalent wavevectors, its frequency, speed and lifetime, and their joint share: branch 3 at q = (1/5, 0, 0), ×6, 39 cm⁻¹, 4.9 km/s, 9.4 ps, 5.5%; branch 3 at q = (0, 0, 1/5), ×2, 34 cm⁻¹, 5.8 km/s, 17 ps, 3.4%; branch 2 at q = (1/5, 0, 0), ×6, 24 cm⁻¹, 3.1 km/s, 13 ps, 3.0%; branch 3 at q = (0, 1/5, 1/5), ×6, 52 cm⁻¹, 5.1 km/s, 6.0 ps, 3.0%; branch 3 at q = (1/5, 0, 1/5), ×6, 50 cm⁻¹, 5.0 km/s, 5.6 ps, 2.7%; branch 2 at q = (0, 1/5, 1/5), ×6, 31 cm⁻¹, 3.1 km/s, 11 ps, 2.0%; branch 2 at q = (1/5, 0, 1/5), ×6, 30 cm⁻¹, 3.2 km/s, 10 ps, 2.0%; branch 1 at q = (1/5, 0, 0), ×6, 17 cm⁻¹, 2.3 km/s, 13 ps, 1.7%. The modes nearest Γ also stand for the longer waves that the mesh misses, so their shares, and those of the lowest frequencies, depend on the mesh.", "It would be 5% higher without four-phonon scattering, the same with one isotope of each element, and the same by relaxation times, which treat every collision as resisting the flow. Tunnelling between modes gives 24% of it, or 0.55 W/(m K), which is left out of the shares of the heat above. Our own correction for the longest sound waves, which phono3py's mesh samples poorly, gives 9% of the conductivity. In grains of 100 nm, whose walls scatter every phonon, it is 2.04 W/(m K), or 89% as much. Of the heat in those grains, tunnelling aside, half is carried below 74 cm⁻¹ and nine tenths below 252, and the lowest three branches carry 59%. With the bulk crystal's tunnelling, the conductivity within such a grain is 1.82 W/(m K) along a, 1.82 along b and 2.46 along c. Tunnelling isn't calculated again for the mean values without four-phonon scattering, with one isotope of each element and in grains, but is held at 0.55 W/(m K).", "By the fitted force constants, the lowest optical mode at Γ is 109 cm⁻¹, moving the atoms mostly perpendicular to c, with 76% of its kinetic energy on Sr and 15% on Ca; and the lowest mode of the waves that double the cell, at q = (1/2, 0, 1/2), is 60 cm⁻¹, moving the atoms mostly perpendicular to c, with 47% of its kinetic energy on Sr, 30% on Ir and 16% on O.", "At 600 K its phonons are strongly damped. Heat then also shifts their frequencies, which is left out, and can change the value by a third or more.", "A separate calculation of its harmonic spectrum, by frozen waves, found no imaginary mode at its own wavevectors.", "The remaining notes are on the crystal's structure and ground state.", "A distortion to a lower symmetry strains the crystal by up to 0.8% and shifts atoms by up to 0.03 Å, which is averaged out in the structure that is given.", "Without a U, the gap in r²SCAN of a compound with moments on an open d shell can be several times too narrow."]}, "run_times": {"this_property": ["Drawing of randomly displaced supercells: 2 s on 4 vCPUs (Intel Xeon).", "r²SCAN single point, 68 runs (spin-polarised): from 91 s (66 atoms, 18 k-points) to 9.7 min (110 atoms, 36 k-points) on 16 vCPUs, summing to 4.5 h.", "phono3py and FourPhonon, phonon Boltzmann transport with three-phonon scattering and randomly sampled four-phonon processes, after a fit of force constants to given forces (22 atoms, 375 three-phonon q-points): 6.3 min on 16 vCPUs (AMD EPYC).", "Together these used 74 vCPU-hours."]}}